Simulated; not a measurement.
{"formula": "TiAu", "space_group": "P4/nmm", "property": "relaxed structure and ground state", "method": {"name": "r²SCAN+rVV10", "program": "dft", "spin_orbit_shift_from": {"band gap": "r²SCAN+rVV10+SOC", "formation energy": "r²SCAN+rVV10+SOC"}, "in_general": "The crystal is relaxed with density functional theory in a plane-wave PAW code, using r²SCAN+rVV10, with spin. That is r²SCAN, a meta-GGA functional, with the nonlocal rVV10 term for dispersion forces. DFT starts from a learned potential's guess (PET-MAD or PET-OMat) where that lies near the starting structure, and from the starting structure too where the guess goes far. A few collinear magnetic orders are tried wherever a moment survives, and the relaxation keeps the starting symmetry unless such an order lowers it. All this is at 0 K, for perfectly ordered crystals, without zero-point energy, spin–orbit coupling or a Hubbard U."}, "values": {"volume_Å3_per_atom": 16.63, "density_g_per_cm3": 12.22, "formation_energy_eV_per_atom": -0.474, "cohesive_energy_eV_per_atom": 4.84, "band_gap_eV": 0.0, "formation_energy_with_spin_orbit_eV_per_atom": -0.501, "band_gap_with_spin_orbit_eV": 0.0, "magnetic_order": "none"}, "structure": {"origin_choice": 2, "cell": {"a": 3.313, "c": 6.06}, "sites": [["Ti", "2c", 0.25, 0.25, 0.1361], ["Au", "2c", 0.25, 0.25, 0.6389]], "relaxed_in": "r²SCAN+rVV10", "starting_structure": "a calculated one from the Materials Project", "before_relaxation": {"space_group": "P4/nmm", "origin_choice": 2, "cell": {"a": 3.322, "c": 6.103}, "sites": [["Ti", "2c", 0.25, 0.25, 0.1355], ["Au", "2c", 0.25, 0.25, 0.6397]]}}, "notes_on_the_results": {"notes": ["Relaxed TiAu: space group P4/nmm, 4 atoms in the primitive cell, 16.63 Å³ per atom, 12.22 g/cm³", "Neighbours: Ti has 6 Au (4 at 2.71, 1 at 3.01 and 1 at 3.05 Å) and 8 Ti (4 at 2.86 and 4 at 3.31 Å). Au has 6 Ti (4 at 2.71, 1 at 3.01 and 1 at 3.05 Å) and 4 Au at 2.88 Å.", "Formation energy: −0.474 eV per atom, from ω-Ti (space group P6/mmm, lower in r²SCAN+rVV10 than its usual form) and fcc Au (space group Fm-3m).", "Magnetism: no moments. No lower state came from starting with parallel spins.", "Band gap (r²SCAN+rVV10): none, so it is a metal. The density of states at the Fermi level, averaged over about 0.1 eV, is 0.50 per eV per atom.", "In r²SCAN+rVV10 it is a metal with spin–orbit coupling and without it. The coupling raises the density of states at the Fermi level by 0.01 per eV per atom, to 0.51.", "In r²SCAN+rVV10 the coupling lowers the formation energy by 0.027 eV per atom, to −0.501."]}, "run_times": {"this_calculation": ["r²SCAN+rVV10 single point, 4 runs (4 atoms): from 5 s (486 k-points, light settings) to 14 s (486 k-points, spin-polarised, light settings) on 4 vCPUs, summing to 46 s.", "r²SCAN+rVV10 relaxation (4 atoms, 512 k-points, 7 steps): 9 s on 4 vCPUs (AMD EPYC).", "r²SCAN+rVV10 relaxation (4 atoms, 3,150 k-points, 6 steps): 8 s on 16 vCPUs (AMD EPYC).", "r²SCAN+rVV10 single point with band energies (4 atoms, 648 k-points, bands at 288 k-points): 21 s on 4 vCPUs (Intel Xeon).", "r²SCAN+rVV10 single point with density of states (4 atoms, 2,250 k-points): 24 s on 4 vCPUs (Intel Xeon).", "r²SCAN+rVV10+SOC single point with density of states (4 atoms, 2,250 k-points): 19 s on 16 vCPUs (Intel Xeon).", "Together these used 14 vCPU-minutes."]}}